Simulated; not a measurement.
{"formula": "SrPtAl", "space_group": "Pnma", "property": "optical response and colour of a metal", "method": {"name": "r²SCAN", "program": "dft", "known_error": "In our tests on 21 metals, its reflectance near 633 nm missed the measured one by 4 percentage points in the median, but by 19 to 28 in copper, TiN and AuAl₂, and in an earlier test by 38 in VN."}, "notes": ["The spectrum is that of independent particles, without local fields or spin–orbit coupling. The free electrons' damping isn't calculated, but taken as 0.1 eV. The transitions between bands are smeared by 0.1 eV, and their lifetimes, which would smooth peaks and dips, are left out.", "A reflectance is a flat surface's at normal incidence, and the colour is that of its mirror reflection in daylight. They and ε are means over polarisations. The film is free-standing and has that mean ε, and the sunlight is AM1.5G. The sphere is far smaller than the wavelength, and a value for a range is a mean over photon energy. The dip is the lowest clear local minimum from 390 to 750 nm, and its place is only rough.", "The lowest plasmon is taken as the first energy at which ε₁ rises through zero with an ε₂ under 2, or under 5 if that zero is sharp. The strongest peak of energy loss can lie far higher. Over 8 eV ε₁ often grazes zero, so the plasmon can be many eV wide, and another zero could have counted. Its energy hasn't been tested against measurement."], "caution": "The crystal's structure or ground state is in some doubt; see the notes after the results.", "structure": {"cell": {"a": 7.489, "b": 4.249, "c": 8.577}, "sites": [["Sr", "4c", 0.0284, 0.25, 0.1789], ["Pt", "4c", 0.2951, 0.25, 0.8987], ["Al", "4c", 0.1329, 0.25, 0.5519]], "relaxed_in": "r²SCAN", "starting_structure": "a calculated one from the Alexandria database"}, "values": {"unscreened_plasma_energy_of_free_electrons_eV": 3.78, "least_unscreened_plasma_energy_over_polarisations_eV": 3.2, "polarisation_of_plasmon_and_onset": "along b", "lowest_plasmon_eV": 12.35, "interband_onset_eV": null, "reflectance_percent": {"450 nm": 54, "550 nm": 50, "633 nm": 51, "650 nm": 53}, "permittivity_at_633_nm": {"ε1": -3.1, "ε2": 12}, "dip_in_reflectance": {"wavelength_nm": 600, "reflectance_percent": 49}, "interband_ε2": {"0.5 eV": 52, "0.75 eV": 48, "1 eV": 36, "1.25 eV": 24, "1.5 eV": 19, "2 eV": 12, "3 eV": 8.0, "5 eV": 4.5}, "plasmonic_quality_−ε1/ε2_at_633_nm": 0.25, "colour_CIELAB": {"L*": 77, "a*": 1, "b*": -3, "C*": 3}, "sunlight_absorbed_by_an_opaque_piece_percent": 40, "daylight_through_a_10_nm_film_percent": 32, "width_of_hyperbolic_range_eV": 0.0, "absorption_of_a_small_sphere_in_water_um2_per_um3": {"400 to 700 nm": 23, "700 to 1350 nm": 6.0}, "mean_interband_ε2_from_800_to_2500_nm": 35}, "ground_state": {"method": "r²SCAN", "program": "dft", "energy_above_hull_meV_per_atom": 56, "magnetic_order": "none"}, "notes_on_the_results": {"notes": ["The free electrons' plasma energy is 3.78 eV (3.2 along a, 4.6 along b and 3.3 along c). The plasmon is given for light polarised along b, where the crystal conducts best. That polarisation's ε₁ first rises through zero at 7.07 eV, but with an ε₂ of 2.2 that is too damped to count as a plasmon. With such a loss a zero counts only if its width is under a fifth of its energy, and this one's width is 2.37 eV. The lowest zero that is sharp, or has little loss, is the plasmon at 12.35 eV.", "Up to 8 eV, the mean ε₂ of the transitions between bands has a local peak of 7.3 at 4.3 eV. For light polarised along b, the ε₂ of the transitions between bands is already over 1 at 0.3 eV, the lowest energy that is looked at, so no onset is given. A clear window, in which it stays under 1 just above the plasmon, is looked for only where the plasmon lies under 5 eV.", "At 633 nm, depending on the polarisation, it reflects 52% along a, 53% along b and 50% along c, a contrast of 3 points.", "Between 0.5 and 5 eV, a small sphere of it in water absorbs with its most prominent peak at 3.52 eV, where its cross-section for each volume is 65 μm² per μm³ and ε is −2.7 + 4.6i for the polarisation that absorbs most. By 5 eV that cross-section has risen further, to 96. The sphere's plasmon needs ε₁ near −3.5 and a small ε₂.", "From 3.56 eV to 4.36 eV, ε₁ is negative for one polarisation and positive for another, and that is the widest of several such stretches. But to count as hyperbolic it has to be larger in size than ε₂ in both, and no such range is 0.05 eV wide. Within that stretch it comes nearest at 3.98 eV, where ε is 1.7 + 7.2i along a, −1.6 + 6.9i along b and 0.09 + 5.7i along c.", "The remaining notes are on the crystal's structure and ground state.", "The crystal lies 56 meV per atom above another structure of this formula, one from Alexandria in space group P4/nmm."]}, "run_times": {"this_property": ["r²SCAN single point with independent-particle optics (12 atoms, 224 k-points, 112-point k-mesh for the optics, 181 bands, k·p interpolation between the k-points): 2.4 min on 4 vCPUs (Intel Xeon)."]}}